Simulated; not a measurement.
{"material": "amorphous Dy₀.₇Ge₀.₃O₁.₆₅ on 4H-SiC", "family": "amorphous insulators on GaN and silicon carbide", "design": {"channel": "4H-SiC", "host": "Dy", "guest": "Ge", "share": 0.3, "nitrogen": 0}, "what": "one periodic stack of amorphous Dy₀.₇Ge₀.₃O₁.₆₅ and 4H-SiC(0001), with two interfaces", "formula": "Dy26C120Ge11H24O73Si120", "method": "Quenched from the melt with the learned potential PET-MAD, and partly relaxed in r²SCAN (our DFT code) with the channel's inner planes held. The barriers use this stack's line-up, HSE06 edges for the channel, and dielectric-dependent PBE0 edges for the vibrating glass. The channel is two mirrored halves, whose backs are capped with hydrogen and face each other across a gap.", "check_against_measurements": {"summary": "Barriers for holes were compared with 18 photoemission values from three groups, mostly of simple oxides on GaN. A change of insulator within one group's values was 0.63 eV off, against 1.03 eV for predicting no change, but among the metal oxides alone it was hardly better than predicting no change. Barriers for electrons failed the same check (1.6 eV off, no better than no change), and oxynitrides, the interface's own dipole and the other properties are unchecked.", "properties": {"barrier for holes": {"bar": "missed, with an error in a change of 0.63 eV, where 0.5 was allowed and predicting no change gives 1.03", "least_change_taken_as_resolved": "0.65 eV"}}, "failed": {"barrier for electrons": "an error in a change of 1.63 eV, against a bar of 0.50 and 1.60 for predicting no change"}}, "known_limit": "Against 12 measured cases on GaN and SiC, ten of this method's conduction edges were within about 0.8 eV, as often high as low. MgO's was about 3 eV too low, and that of an oxide of Al and Ti 1.5 eV too high. So a change in the barrier for electrons between insulators was no better than predicting none. Where our DFT code holds a lanthanide's 4f shell in the core, it uses pslibrary's PAW files with an added f projector. That projector was set by agreement with VASP, so a repeat in VASP isn't wholly independent.", "caveats": ["The learned potential treated Dy as Y. DFT has Dy with its 4f shell in the core, so the edges leave out any 4f levels.", "By our own rule, a cell is partly crystallised if its cations' strongest Bragg peak is over half a perfect crystal's. Glassy ones have 0.15 to 0.4 of it, and some lie between.", "The hybrid's gaps of these glasses can miss those of real films by about 2 eV either way. Silica's is 9.9 eV against a measured 8.9 (Afanas'ev and Stesmans, 2000), and MgO's barriers on GaN are 2.3 eV for holes and 0.1 for electrons, against a measured 1.2 and 2.8 (Supardan and colleagues, 2019)."], "quench_ps": 13.8, "partly_crystallised": false, "strongest_bragg_peak_of_the_cations": 0.232, "barriers_ev": {"electrons": 0.489, "holes": 2.092}, "r2scan_gap_at_one_k_point_ev": 0.008, "largest_force_left_ev_angstrom": 0.174, "structure_from_learned_potential": {"lattice_angstrom": [[9.228, 5.328, 0.0], [-9.228, 5.328, 0.0], [0.0, 0.0, 46.222]], "sites_fractional": [["Si", 0.9963, 0.4981, 0.5908], ["Si", 0.1649, 0.8344, 0.5938], ["Si", 0.9994, 0.0014, 0.5945], ["Si", 0.1677, 0.3417, 0.5926], ["Si", 0.3357, 0.6704, 0.5919], ["Si", 0.3319, 0.1676, 0.5949], ["Si", 0.4994, 0.5043, 0.5945], ["Si", 0.6652, 0.8382, 0.5936], ["Si", 0.5025, 0.0064, 0.5937], ["Si", 0.6676, 0.3375, 0.5928], ["Si", 0.8321, 0.6711, 0.5937], ["Si", 0.8343, 0.1723, 0.5931], ["C", 0.1653, 0.6677, 0.5795], ["C", 0.3324, 0.0016, 0.5801], ["C", 0.1665, 0.1698, 0.5803], ["C", 0.3353, 0.5042, 0.5785], ["C", 0.5003, 0.8387, 0.5789], ["C", 0.4988, 0.3352, 0.5807], ["C", 0.6655, 0.6703, 0.5797], ["C", 0.8341, 0.0036, 0.5801], ["C", 0.6676, 0.171, 0.5789], ["C", 0.8324, 0.5036, 0.5787], ["C", 0.0008, 0.8365, 0.5795], ["C", 0.9993, 0.3349, 0.5779], ["Si", 0.1664, 0.667, 0.5386], ["Si", 0.333, 0.0003, 0.5391], ["Si", 0.1666, 0.1669, 0.5393], ["Si", 0.3341, 0.5007, 0.5384], ["Si", 0.5003, 0.8344, 0.5386], ["Si", 0.4993, 0.3335, 0.5393], ["Si", 0.6662, 0.6673, 0.5391], ["Si", 0.8336, 0.0005, 0.5391], ["Si", 0.6667, 0.1672, 0.5386], ["Si", 0.8328, 0.5006, 0.5383], ["Si", 0.0002, 0.8342, 0.5389], ["Si", 0.9997, 0.3331, 0.538], ["C", 0.1667, 0.5, 0.5249], ["C", 0.3333, 0.8333, 0.5249], ["C", 0.1667, 1.0, 0.5249], ["C", 0.3333, 0.3333, 0.5249], ["C", 0.5, 0.6667, 0.5249], ["C", 0.5, 0.1667, 0.5249], ["C", 0.6667, 0.5, 0.5249], ["C", 0.8333, 0.8333, 0.5249], ["C", 0.6667, 1.0, 0.5249], ["C", 0.8333, 0.3333, 0.5249], ["C", 0.0, 0.6667, 0.5249], ["C", 0.0, 0.1667, 0.5249], ["Si", 0.1667, 0.5, 0.4839], ["Si", 0.3333, 0.8333, 0.4839], ["Si", 0.1667, 1.0, 0.4839], ["Si", 0.3333, 0.3333, 0.4839], ["Si", 0.5, 0.6667, 0.4839], ["Si", 0.5, 0.1667, 0.4839], ["Si", 0.6667, 0.5, 0.4839], ["Si", 0.8333, 0.8333, 0.4839], ["Si", 0.6667, 1.0, 0.4839], ["Si", 0.8333, 0.3333, 0.4839], ["Si", 0.0, 0.6667, 0.4839], ["Si", 0.0, 0.1667, 0.4839], ["C", 0.1667, 0.6667, 0.4703], ["C", 0.3333, 0.0, 0.4703], ["C", 0.1667, 0.1667, 0.4703], ["C", 0.3333, 0.5, 0.4703], ["C", 0.5, 0.8333, 0.4703], ["C", 0.5, 0.3333, 0.4703], ["C", 0.6667, 0.6667, 0.4703], ["C", 0.8333, 0.0, 0.4703], ["C", 0.6667, 0.1667, 0.4703], ["C", 0.8333, 0.5, 0.4703], ["C", 0.0, 0.8333, 0.4703], ["C", 0.0, 0.3333, 0.4703], ["Si", 0.1667, 0.6667, 0.4294], ["Si", 0.3333, 0.0, 0.4294], ["Si", 0.1667, 0.1667, 0.4294], ["Si", 0.3333, 0.5, 0.4294], ["Si", 0.5, 0.8333, 0.4294], ["Si", 0.5, 0.3333, 0.4294], ["Si", 0.6667, 0.6667, 0.4294], ["Si", 0.8333, 0.0, 0.4294], ["Si", 0.6667, 0.1667, 0.4294], ["Si", 0.8333, 0.5, 0.4294], ["Si", 0.0, 0.8333, 0.4294], ["Si", 0.0, 0.3333, 0.4294], ["C", 1.0, 0.5, 0.416], ["C", 0.1667, 0.8333, 0.416], ["C", 0.0, 0.0, 0.416], ["C", 0.1667, 0.3333, 0.416], ["C", 0.3333, 0.6667, 0.416], ["C", 0.3333, 0.1667, 0.416], ["C", 0.5, 0.5, 0.416], ["C", 0.6667, 0.8333, 0.416], ["C", 0.5, 1.0, 0.416], ["C", 0.6667, 0.3333, 0.416], ["C", 0.8333, 0.6667, 0.416], ["C", 0.8333, 0.1667, 0.416], ["Si", 1.0, 0.5, 0.375], ["Si", 0.1667, 0.8333, 0.375], ["Si", 0.0, 0.0, 0.375], ["Si", 0.1667, 0.3333, 0.375], ["Si", 0.3333, 0.6667, 0.375], ["Si", 0.3333, 0.1667, 0.375], ["Si", 0.5, 0.5, 0.375], ["Si", 0.6667, 0.8333, 0.375], ["Si", 0.5, 1.0, 0.375], ["Si", 0.6667, 0.3333, 0.375], ["Si", 0.8333, 0.6667, 0.375], ["Si", 0.8333, 0.1667, 0.375], ["C", 0.1667, 0.6667, 0.3613], ["C", 0.3333, 0.0, 0.3613], ["C", 0.1667, 0.1667, 0.3613], ["C", 0.3333, 0.5, 0.3613], ["C", 0.5, 0.8333, 0.3613], ["C", 0.5, 0.3333, 0.3613], ["C", 0.6667, 0.6667, 0.3613], ["C", 0.8333, 0.0, 0.3613], ["C", 0.6667, 0.1667, 0.3613], ["C", 0.8333, 0.5, 0.3613], ["C", 0.0, 0.8333, 0.3613], ["C", 0.0, 0.3333, 0.3613], ["H", 0.1667, 0.6667, 0.3382], ["H", 0.3333, 0.0, 0.3382], ["H", 0.1667, 0.1667, 0.3382], ["H", 0.3333, 0.5, 0.3382], ["H", 0.5, 0.8333, 0.3382], ["H", 0.5, 0.3333, 0.3382], ["H", 0.6667, 0.6667, 0.3382], ["H", 0.8333, 0.0, 0.3382], ["H", 0.6667, 0.1667, 0.3382], ["H", 0.8333, 0.5, 0.3382], ["H", 0.0, 0.8333, 0.3382], ["H", 0.0, 0.3333, 0.3382], ["Si", 0.0018, 0.5032, 0.9992], ["Si", 0.1674, 0.8385, 0.9989], ["Si", 0.9991, 0.0056, 0.9993], ["Si", 0.1675, 0.3344, 0.9996], ["Si", 0.3351, 0.6702, 0.0003], ["Si", 0.3335, 0.1667, 0.9975], ["Si", 0.5023, 0.5068, 0.9997], ["Si", 0.6708, 0.842, 0.0013], ["Si", 0.5014, 0.0069, 0.9981], ["Si", 0.6683, 0.3372, 0.9998], ["Si", 0.8343, 0.6746, 0.0001], ["Si", 0.8341, 0.1742, 0.9999], ["C", 0.1683, 0.67, 0.0128], ["C", 0.3346, 0.0033, 0.0133], ["C", 0.1687, 0.1691, 0.0131], ["C", 0.3346, 0.5033, 0.0136], ["C", 0.5007, 0.838, 0.0132], ["C", 0.4997, 0.3373, 0.0122], ["C", 0.6669, 0.6721, 0.0142], ["C", 0.8346, 0.0064, 0.014], ["C", 0.6667, 0.1709, 0.0139], ["C", 0.8354, 0.5049, 0.0132], ["C", 0.0009, 0.8389, 0.0137], ["C", 0.0026, 0.3382, 0.0138], ["Si", 0.167, 0.6672, 0.054], ["Si", 0.3336, 0.0009, 0.0537], ["Si", 0.1673, 0.1666, 0.0538], ["Si", 0.3335, 0.5004, 0.0543], ["Si", 0.4998, 0.8344, 0.0541], ["Si", 0.4994, 0.3336, 0.0536], ["Si", 0.6667, 0.6674, 0.0546], ["Si", 0.8337, 0.0011, 0.0544], ["Si", 0.6663, 0.1672, 0.0542], ["Si", 0.8339, 0.5006, 0.054], ["Si", 0.0005, 0.8347, 0.0541], ["Si", 0.0003, 0.3342, 0.0542], ["C", 0.1667, 0.5, 0.068], ["C", 0.3333, 0.8333, 0.068], ["C", 0.1667, 1.0, 0.068], ["C", 0.3333, 0.3333, 0.068], ["C", 0.5, 0.6667, 0.068], ["C", 0.5, 0.1667, 0.068], ["C", 0.6667, 0.5, 0.068], ["C", 0.8333, 0.8333, 0.068], ["C", 0.6667, 1.0, 0.068], ["C", 0.8333, 0.3333, 0.068], ["C", 0.0, 0.6667, 0.068], ["C", 0.0, 0.1667, 0.068], ["Si", 0.1667, 0.5, 0.1089], ["Si", 0.3333, 0.8333, 0.1089], ["Si", 0.1667, 1.0, 0.1089], ["Si", 0.3333, 0.3333, 0.1089], ["Si", 0.5, 0.6667, 0.1089], ["Si", 0.5, 0.1667, 0.1089], ["Si", 0.6667, 0.5, 0.1089], ["Si", 0.8333, 0.8333, 0.1089], ["Si", 0.6667, 1.0, 0.1089], ["Si", 0.8333, 0.3333, 0.1089], ["Si", 0.0, 0.6667, 0.1089], ["Si", 0.0, 0.1667, 0.1089], ["C", 0.1667, 0.6667, 0.1226], ["C", 0.3333, 0.0, 0.1226], ["C", 0.1667, 0.1667, 0.1226], ["C", 0.3333, 0.5, 0.1226], ["C", 0.5, 0.8333, 0.1226], ["C", 0.5, 0.3333, 0.1226], ["C", 0.6667, 0.6667, 0.1226], ["C", 0.8333, 0.0, 0.1226], ["C", 0.6667, 0.1667, 0.1226], ["C", 0.8333, 0.5, 0.1226], ["C", 0.0, 0.8333, 0.1226], ["C", 0.0, 0.3333, 0.1226], ["Si", 0.1667, 0.6667, 0.1634], ["Si", 0.3333, 0.0, 0.1634], ["Si", 0.1667, 0.1667, 0.1634], ["Si", 0.3333, 0.5, 0.1634], ["Si", 0.5, 0.8333, 0.1634], ["Si", 0.5, 0.3333, 0.1634], ["Si", 0.6667, 0.6667, 0.1634], ["Si", 0.8333, 0.0, 0.1634], ["Si", 0.6667, 0.1667, 0.1634], ["Si", 0.8333, 0.5, 0.1634], ["Si", 0.0, 0.8333, 0.1634], ["Si", 0.0, 0.3333, 0.1634], ["C", 1.0, 0.5, 0.1769], ["C", 0.1667, 0.8333, 0.1769], ["C", 0.0, 0.0, 0.1769], ["C", 0.1667, 0.3333, 0.1769], ["C", 0.3333, 0.6667, 0.1769], ["C", 0.3333, 0.1667, 0.1769], ["C", 0.5, 0.5, 0.1769], ["C", 0.6667, 0.8333, 0.1769], ["C", 0.5, 1.0, 0.1769], ["C", 0.6667, 0.3333, 0.1769], ["C", 0.8333, 0.6667, 0.1769], ["C", 0.8333, 0.1667, 0.1769], ["Si", 1.0, 0.5, 0.2179], ["Si", 0.1667, 0.8333, 0.2179], ["Si", 0.0, 0.0, 0.2179], ["Si", 0.1667, 0.3333, 0.2179], ["Si", 0.3333, 0.6667, 0.2179], ["Si", 0.3333, 0.1667, 0.2179], ["Si", 0.5, 0.5, 0.2179], ["Si", 0.6667, 0.8333, 0.2179], ["Si", 0.5, 1.0, 0.2179], ["Si", 0.6667, 0.3333, 0.2179], ["Si", 0.8333, 0.6667, 0.2179], ["Si", 0.8333, 0.1667, 0.2179], ["C", 0.1667, 0.6667, 0.2315], ["C", 0.3333, 0.0, 0.2315], ["C", 0.1667, 0.1667, 0.2315], ["C", 0.3333, 0.5, 0.2315], ["C", 0.5, 0.8333, 0.2315], ["C", 0.5, 0.3333, 0.2315], ["C", 0.6667, 0.6667, 0.2315], ["C", 0.8333, 0.0, 0.2315], ["C", 0.6667, 0.1667, 0.2315], ["C", 0.8333, 0.5, 0.2315], ["C", 0.0, 0.8333, 0.2315], ["C", 0.0, 0.3333, 0.2315], ["H", 0.1667, 0.6667, 0.2547], ["H", 0.3333, 0.0, 0.2547], ["H", 0.1667, 0.1667, 0.2547], ["H", 0.3333, 0.5, 0.2547], ["H", 0.5, 0.8333, 0.2547], ["H", 0.5, 0.3333, 0.2547], ["H", 0.6667, 0.6667, 0.2547], ["H", 0.8333, 0.0, 0.2547], ["H", 0.6667, 0.1667, 0.2547], ["H", 0.8333, 0.5, 0.2547], ["H", 0.0, 0.8333, 0.2547], ["H", 0.0, 0.3333, 0.2547], ["Ge", 0.5192, 0.6904, 0.9498], ["Ge", 0.1677, 0.0631, 0.7909], ["O", 0.6792, 0.3484, 0.6282], ["O", 0.4675, 0.873, 0.6757], ["Dy", 0.059, 0.38, 0.8636], ["O", 0.495, 0.5136, 0.6293], ["O", 0.8988, 0.5422, 0.6729], ["O", 0.876, 0.9903, 0.7364], ["Dy", 0.1289, 0.9782, 0.9352], ["Dy", 0.4984, 0.6725, 0.6573], ["Ge", 0.4291, 0.4871, 0.829], ["O", 0.4408, 0.3664, 0.8551], ["Ge", 0.5288, 0.1036, 0.7191], ["Dy", 0.1319, 0.8304, 0.7322], ["Dy", 0.4972, 0.282, 0.7767], ["O", 0.5238, 0.7208, 0.9138], ["O", 0.1328, 0.0244, 0.688], ["O", 0.218, 0.7485, 0.8131], ["Ge", 0.8283, 0.382, 0.6497], ["O", 0.2915, 0.4467, 0.8953], ["O", 0.1668, 0.3562, 0.627], ["O", 0.6679, 0.8444, 0.9651], ["O", 0.5622, 0.6516, 0.844], ["O", 0.7781, 0.2631, 0.6789], ["Dy", 0.1636, 0.6388, 0.6569], ["O", 0.0124, 0.7282, 0.9125], ["O", 0.6636, 0.0754, 0.9046], ["O", 0.6446, 0.0274, 0.7175], ["O", 0.5437, 0.1414, 0.8594], ["O", 0.5075, 0.0193, 0.9634], ["O", 0.8253, 0.6781, 0.9654], ["O", 0.9884, 0.4563, 0.807], ["Dy", 0.8539, 0.081, 0.9284], ["O", 0.9876, 0.4845, 0.6266], ["O", 0.8026, 0.0268, 0.8557], ["O", 0.5975, 0.7149, 0.7225], ["O", 0.8335, 0.1871, 0.6281], ["O", 0.5088, 0.5307, 0.9637], ["O", 0.348, 0.6661, 0.9636], ["Dy", 0.1096, 0.1422, 0.7266], ["Ge", 0.7858, 0.832, 0.7156], ["Dy", 0.2091, 0.5745, 0.7882], ["Dy", 0.1295, 0.4566, 0.7211], ["O", 0.6927, 0.3741, 0.8098], ["O", 0.6281, 0.2408, 0.7449], ["O", 0.1638, 0.7949, 0.6859], ["Ge", 0.058, 0.6991, 0.8788], ["O", 0.3153, 0.1658, 0.9028], ["O", 0.0607, 0.287, 0.7532], ["O", 0.3376, 0.6733, 0.6271], ["Ge", 0.8135, 0.3068, 0.8121], ["O", 0.4924, 0.1841, 0.6905], ["O", 0.8169, 0.2771, 0.8509], ["Dy", 0.6933, 0.8591, 0.8192], ["O", 0.1616, 0.8404, 0.9644], ["O", 0.2709, 0.1499, 0.7566], ["O", 0.9869, 0.3096, 0.9066], ["Dy", 0.6699, 0.3839, 0.8615], ["O", 0.5109, 0.022, 0.6286], ["Dy", 0.4182, 0.7803, 0.7201], ["Dy", 0.3457, 0.0005, 0.6614], ["O", 0.6006, 0.4849, 0.7469], ["O", 0.2768, 0.5102, 0.8333], ["O", 0.9096, 0.4127, 0.7327], ["O", 0.9111, 0.5772, 0.8571], ["O", 0.6732, 0.387, 0.9067], ["O", 0.5225, 0.8937, 0.8499], ["Dy", 0.1589, 0.1949, 0.6548], ["O", 0.6544, 0.8475, 0.6285], ["O", 0.5997, 0.7435, 0.7804], ["O", 0.3231, 0.1579, 0.6304], ["O", 0.9914, 0.0133, 0.9643], ["O", 0.3519, 0.0979, 0.8058], ["Dy", 0.9887, 0.7112, 0.8134], ["O", 0.8361, 0.6786, 0.6281], ["O", 0.446, 0.4468, 0.794], ["O", 0.7626, 0.1435, 0.7946], ["Dy", 0.1525, 0.4688, 0.9345], ["O", 0.0022, 0.999, 0.6299], ["Ge", 0.2966, 0.2922, 0.8827], ["O", 0.9737, 0.9918, 0.9053], ["Dy", 0.8248, 0.1828, 0.7481], ["O", 0.1706, 0.3383, 0.9647], ["O", 0.0052, 0.5058, 0.9634], ["O", 0.1771, 0.626, 0.8817], ["Dy", 0.414, 0.681, 0.8744], ["O", 0.1876, 0.6702, 0.7459], ["Dy", 0.8386, 0.5316, 0.9381], ["Ge", 0.5306, 0.5972, 0.7565], ["O", 0.8805, 0.732, 0.715], ["O", 0.3718, 0.9564, 0.7329], ["Dy", 0.9912, 0.9895, 0.8604], ["O", 0.3344, 0.1573, 0.9622], ["O", 0.8721, 0.8242, 0.8266], ["O", 0.8364, 0.1824, 0.9655], ["O", 0.1435, 0.2237, 0.8596], ["Dy", 0.7591, 0.4514, 0.7132], ["Dy", 0.3511, 0.9537, 0.8365], ["Dy", 0.6915, 0.0301, 0.6621], ["O", 0.6701, 0.3425, 0.9645], ["Dy", 0.5261, 0.1815, 0.9327], ["O", 0.7747, 0.8669, 0.6789], ["Dy", 0.9636, 0.8087, 0.6633], ["Ge", 0.6675, 0.0741, 0.8668], ["O", 0.1216, 0.2862, 0.6937], ["O", 0.077, 0.8681, 0.7772], ["O", 0.2981, 0.5985, 0.6881], ["O", 0.352, 0.5606, 0.7502], ["O", 0.1292, 0.8641, 0.8577], ["O", 0.1635, 0.8273, 0.6297]]}, "structure_after_r2scan": {"lattice_angstrom": [[9.228, 5.328, 0.0], [-9.228, 5.328, 0.0], [0.0, 0.0, 46.222]], "sites_fractional": [["Si", 0.9974, 0.4982, 0.5902], ["Si", 0.1663, 0.8333, 0.5938], ["Si", 0.9991, 0.9991, 0.594], ["Si", 0.1685, 0.3419, 0.5923], ["Si", 0.3368, 0.6679, 0.5916], ["Si", 0.3337, 0.1661, 0.5952], ["Si", 0.4999, 0.5, 0.5942], ["Si", 0.6644, 0.8345, 0.5936], ["Si", 0.5026, 0.0035, 0.5944], ["Si", 0.6708, 0.3372, 0.5937], ["Si", 0.8342, 0.6682, 0.5945], ["Si", 0.8358, 0.1713, 0.593], ["C", 0.1665, 0.6666, 0.5793], ["C", 0.3331, 0.9997, 0.5802], ["C", 0.1665, 0.1681, 0.5805], ["C", 0.3359, 0.5016, 0.5781], ["C", 0.5002, 0.8364, 0.5788], ["C", 0.5002, 0.3321, 0.5808], ["C", 0.6663, 0.6673, 0.58], ["C", 0.8329, 0.0013, 0.5804], ["C", 0.6677, 0.1685, 0.5795], ["C", 0.8322, 0.5021, 0.5785], ["C", 0.0003, 0.834, 0.5797], ["C", 0.9989, 0.3329, 0.5777], ["Si", 0.167, 0.6673, 0.5385], ["Si", 0.3337, 0.0004, 0.5392], ["Si", 0.1672, 0.1671, 0.5393], ["Si", 0.3346, 0.5006, 0.5382], ["Si", 0.5006, 0.8345, 0.5385], ["Si", 0.5003, 0.3333, 0.5394], ["Si", 0.6669, 0.667, 0.5392], ["Si", 0.8335, 0.0005, 0.5391], ["Si", 0.6671, 0.1672, 0.5388], ["Si", 0.8329, 0.5008, 0.5384], ["Si", 0.0004, 0.8338, 0.539], ["Si", 0.9999, 0.333, 0.5379], ["C", 0.1667, 0.5, 0.5249], ["C", 0.3333, 0.8333, 0.5249], ["C", 0.1667, 1.0, 0.5249], ["C", 0.3333, 0.3333, 0.5249], ["C", 0.5, 0.6667, 0.5249], ["C", 0.5, 0.1667, 0.5249], ["C", 0.6667, 0.5, 0.5249], ["C", 0.8333, 0.8333, 0.5249], ["C", 0.6667, 1.0, 0.5249], ["C", 0.8333, 0.3333, 0.5249], ["C", 0.0, 0.6667, 0.5249], ["C", 0.0, 0.1667, 0.5249], ["Si", 0.1667, 0.5, 0.4839], ["Si", 0.3333, 0.8333, 0.4839], ["Si", 0.1667, 1.0, 0.4839], ["Si", 0.3333, 0.3333, 0.4839], ["Si", 0.5, 0.6667, 0.4839], ["Si", 0.5, 0.1667, 0.4839], ["Si", 0.6667, 0.5, 0.4839], ["Si", 0.8333, 0.8333, 0.4839], ["Si", 0.6667, 1.0, 0.4839], ["Si", 0.8333, 0.3333, 0.4839], ["Si", 0.0, 0.6667, 0.4839], ["Si", 0.0, 0.1667, 0.4839], ["C", 0.1667, 0.6667, 0.4703], ["C", 0.3333, 0.0, 0.4703], ["C", 0.1667, 0.1667, 0.4703], ["C", 0.3333, 0.5, 0.4703], ["C", 0.5, 0.8333, 0.4703], ["C", 0.5, 0.3333, 0.4703], ["C", 0.6667, 0.6667, 0.4703], ["C", 0.8333, 0.0, 0.4703], ["C", 0.6667, 0.1667, 0.4703], ["C", 0.8333, 0.5, 0.4703], ["C", 0.0, 0.8333, 0.4703], ["C", 0.0, 0.3333, 0.4703], ["Si", 0.1667, 0.6667, 0.4294], ["Si", 0.3333, 0.0, 0.4294], ["Si", 0.1667, 0.1667, 0.4294], ["Si", 0.3333, 0.5, 0.4294], ["Si", 0.5, 0.8333, 0.4294], ["Si", 0.5, 0.3333, 0.4294], ["Si", 0.6667, 0.6667, 0.4294], ["Si", 0.8333, 0.0, 0.4294], ["Si", 0.6667, 0.1667, 0.4294], ["Si", 0.8333, 0.5, 0.4294], ["Si", 0.0, 0.8333, 0.4294], ["Si", 0.0, 0.3333, 0.4294], ["C", 1.0, 0.5, 0.416], ["C", 0.1667, 0.8333, 0.416], ["C", 0.0, 0.0, 0.416], ["C", 0.1667, 0.3333, 0.416], ["C", 0.3333, 0.6667, 0.416], ["C", 0.3333, 0.1667, 0.416], ["C", 0.5, 0.5, 0.416], ["C", 0.6667, 0.8333, 0.416], ["C", 0.5, 1.0, 0.416], ["C", 0.6667, 0.3333, 0.416], ["C", 0.8333, 0.6667, 0.416], ["C", 0.8333, 0.1667, 0.416], ["Si", 1.0, 0.5, 0.375], ["Si", 0.1667, 0.8333, 0.375], ["Si", 0.0, 0.0, 0.375], ["Si", 0.1667, 0.3333, 0.375], ["Si", 0.3333, 0.6667, 0.375], ["Si", 0.3333, 0.1667, 0.375], ["Si", 0.5, 0.5, 0.375], ["Si", 0.6667, 0.8333, 0.375], ["Si", 0.5, 1.0, 0.375], ["Si", 0.6667, 0.3333, 0.375], ["Si", 0.8333, 0.6667, 0.375], ["Si", 0.8333, 0.1667, 0.375], ["C", 0.1667, 0.6667, 0.3613], ["C", 0.3333, 0.0, 0.3613], ["C", 0.1667, 0.1667, 0.3613], ["C", 0.3333, 0.5, 0.3613], ["C", 0.5, 0.8333, 0.3613], ["C", 0.5, 0.3333, 0.3613], ["C", 0.6667, 0.6667, 0.3613], ["C", 0.8333, 0.0, 0.3613], ["C", 0.6667, 0.1667, 0.3613], ["C", 0.8333, 0.5, 0.3613], ["C", 0.0, 0.8333, 0.3613], ["C", 0.0, 0.3333, 0.3613], ["H", 0.1667, 0.6667, 0.3382], ["H", 0.3333, 0.0, 0.3382], ["H", 0.1667, 0.1667, 0.3382], ["H", 0.3333, 0.5, 0.3382], ["H", 0.5, 0.8333, 0.3382], ["H", 0.5, 0.3333, 0.3382], ["H", 0.6667, 0.6667, 0.3382], ["H", 0.8333, 0.0, 0.3382], ["H", 0.6667, 0.1667, 0.3382], ["H", 0.8333, 0.5, 0.3382], ["H", 0.0, 0.8333, 0.3382], ["H", 0.0, 0.3333, 0.3382], ["Si", 0.9999, 0.497, 0.9985], ["Si", 0.1675, 0.8318, 0.9991], ["Si", 0.9985, 0.0008, 0.9994], ["Si", 0.1675, 0.3306, 0.9999], ["Si", 0.3335, 0.6646, 0.0], ["Si", 0.3303, 0.1617, 0.9986], ["Si", 0.501, 0.5007, 0.0002], ["Si", 0.6685, 0.8356, 0.0007], ["Si", 0.5003, 0.0007, 0.9985], ["Si", 0.6649, 0.3311, 0.0002], ["Si", 0.8344, 0.6687, 0.999], ["Si", 0.8328, 0.1681, 0.9993], ["C", 0.1659, 0.6629, 0.0128], ["C", 0.3322, 0.9973, 0.0138], ["C", 0.1656, 0.1637, 0.0136], ["C", 0.3333, 0.4984, 0.0139], ["C", 0.4988, 0.8321, 0.0132], ["C", 0.4967, 0.3314, 0.0129], ["C", 0.6669, 0.6671, 0.0138], ["C", 0.8321, 1.0, 0.0137], ["C", 0.6649, 0.1653, 0.014], ["C", 0.8333, 0.499, 0.0129], ["C", 0.9995, 0.8332, 0.0134], ["C", 1.0, 0.3322, 0.0136], ["Si", 0.1669, 0.6662, 0.0539], ["Si", 0.3337, 0.0001, 0.054], ["Si", 0.167, 0.1663, 0.0541], ["Si", 0.3336, 0.5, 0.0544], ["Si", 0.4999, 0.8337, 0.0541], ["Si", 0.4993, 0.333, 0.0539], ["Si", 0.6674, 0.6672, 0.0543], ["Si", 0.8335, 0.0004, 0.0543], ["Si", 0.6667, 0.1667, 0.0542], ["Si", 0.8341, 0.5003, 0.0538], ["Si", 0.0004, 0.8339, 0.0539], ["Si", 0.0003, 0.3338, 0.054], ["C", 0.1667, 0.5, 0.068], ["C", 0.3333, 0.8333, 0.068], ["C", 0.1667, 1.0, 0.068], ["C", 0.3333, 0.3333, 0.068], ["C", 0.5, 0.6667, 0.068], ["C", 0.5, 0.1667, 0.068], ["C", 0.6667, 0.5, 0.068], ["C", 0.8333, 0.8333, 0.068], ["C", 0.6667, 1.0, 0.068], ["C", 0.8333, 0.3333, 0.068], ["C", 0.0, 0.6667, 0.068], ["C", 0.0, 0.1667, 0.068], ["Si", 0.1667, 0.5, 0.1089], ["Si", 0.3333, 0.8333, 0.1089], ["Si", 0.1667, 1.0, 0.1089], ["Si", 0.3333, 0.3333, 0.1089], ["Si", 0.5, 0.6667, 0.1089], ["Si", 0.5, 0.1667, 0.1089], ["Si", 0.6667, 0.5, 0.1089], ["Si", 0.8333, 0.8333, 0.1089], ["Si", 0.6667, 1.0, 0.1089], ["Si", 0.8333, 0.3333, 0.1089], ["Si", 0.0, 0.6667, 0.1089], ["Si", 0.0, 0.1667, 0.1089], ["C", 0.1667, 0.6667, 0.1226], ["C", 0.3333, 0.0, 0.1226], ["C", 0.1667, 0.1667, 0.1226], ["C", 0.3333, 0.5, 0.1226], ["C", 0.5, 0.8333, 0.1226], ["C", 0.5, 0.3333, 0.1226], ["C", 0.6667, 0.6667, 0.1226], ["C", 0.8333, 0.0, 0.1226], ["C", 0.6667, 0.1667, 0.1226], ["C", 0.8333, 0.5, 0.1226], ["C", 0.0, 0.8333, 0.1226], ["C", 0.0, 0.3333, 0.1226], ["Si", 0.1667, 0.6667, 0.1634], ["Si", 0.3333, 0.0, 0.1634], ["Si", 0.1667, 0.1667, 0.1634], ["Si", 0.3333, 0.5, 0.1634], ["Si", 0.5, 0.8333, 0.1634], ["Si", 0.5, 0.3333, 0.1634], ["Si", 0.6667, 0.6667, 0.1634], ["Si", 0.8333, 0.0, 0.1634], ["Si", 0.6667, 0.1667, 0.1634], ["Si", 0.8333, 0.5, 0.1634], ["Si", 0.0, 0.8333, 0.1634], ["Si", 0.0, 0.3333, 0.1634], ["C", 1.0, 0.5, 0.1769], ["C", 0.1667, 0.8333, 0.1769], ["C", 0.0, 0.0, 0.1769], ["C", 0.1667, 0.3333, 0.1769], ["C", 0.3333, 0.6667, 0.1769], ["C", 0.3333, 0.1667, 0.1769], ["C", 0.5, 0.5, 0.1769], ["C", 0.6667, 0.8333, 0.1769], ["C", 0.5, 1.0, 0.1769], ["C", 0.6667, 0.3333, 0.1769], ["C", 0.8333, 0.6667, 0.1769], ["C", 0.8333, 0.1667, 0.1769], ["Si", 1.0, 0.5, 0.2179], ["Si", 0.1667, 0.8333, 0.2179], ["Si", 0.0, 0.0, 0.2179], ["Si", 0.1667, 0.3333, 0.2179], ["Si", 0.3333, 0.6667, 0.2179], ["Si", 0.3333, 0.1667, 0.2179], ["Si", 0.5, 0.5, 0.2179], ["Si", 0.6667, 0.8333, 0.2179], ["Si", 0.5, 1.0, 0.2179], ["Si", 0.6667, 0.3333, 0.2179], ["Si", 0.8333, 0.6667, 0.2179], ["Si", 0.8333, 0.1667, 0.2179], ["C", 0.1667, 0.6667, 0.2315], ["C", 0.3333, 0.0, 0.2315], ["C", 0.1667, 0.1667, 0.2315], ["C", 0.3333, 0.5, 0.2315], ["C", 0.5, 0.8333, 0.2315], ["C", 0.5, 0.3333, 0.2315], ["C", 0.6667, 0.6667, 0.2315], ["C", 0.8333, 0.0, 0.2315], ["C", 0.6667, 0.1667, 0.2315], ["C", 0.8333, 0.5, 0.2315], ["C", 0.0, 0.8333, 0.2315], ["C", 0.0, 0.3333, 0.2315], ["H", 0.1667, 0.6667, 0.2547], ["H", 0.3333, 0.0, 0.2547], ["H", 0.1667, 0.1667, 0.2547], ["H", 0.3333, 0.5, 0.2547], ["H", 0.5, 0.8333, 0.2547], ["H", 0.5, 0.3333, 0.2547], ["H", 0.6667, 0.6667, 0.2547], ["H", 0.8333, 0.0, 0.2547], ["H", 0.6667, 0.1667, 0.2547], ["H", 0.8333, 0.5, 0.2547], ["H", 0.0, 0.8333, 0.2547], ["H", 0.0, 0.3333, 0.2547], ["Ge", 0.5114, 0.6735, 0.9496], ["Ge", 0.1285, 0.9808, 0.7901], ["O", 0.6909, 0.3459, 0.6289], ["O", 0.4481, 0.8419, 0.6766], ["Dy", 0.0342, 0.3299, 0.8639], ["O", 0.4927, 0.4993, 0.629], ["O", 0.9389, 0.4725, 0.677], ["O", 0.8749, 0.9631, 0.7363], ["Dy", 0.1041, 0.9369, 0.9352], ["Dy", 0.4924, 0.6546, 0.6567], ["Ge", 0.3874, 0.4023, 0.8293], ["O", 0.4076, 0.2866, 0.8556], ["Ge", 0.5052, 0.0331, 0.723], ["Dy", 0.1159, 0.7841, 0.7336], ["Dy", 0.4589, 0.2113, 0.7774], ["O", 0.5086, 0.6798, 0.9132], ["O", 0.1508, 0.03, 0.6843], ["O", 0.1979, 0.667, 0.8097], ["Ge", 0.8353, 0.343, 0.6481], ["O", 0.2799, 0.3915, 0.8966], ["O", 0.1659, 0.3592, 0.6266], ["O", 0.6612, 0.8311, 0.9642], ["O", 0.531, 0.5666, 0.8426], ["O", 0.7301, 0.2201, 0.6764], ["Dy", 0.1647, 0.6323, 0.6558], ["O", 0.0013, 0.6884, 0.911], ["O", 0.6632, 0.015, 0.9007], ["O", 0.6375, 0.9814, 0.7176], ["O", 0.5249, 0.066, 0.8561], ["O", 0.5021, 0.0055, 0.9639], ["O", 0.8311, 0.6674, 0.9641], ["O", 0.9503, 0.3941, 0.8031], ["Dy", 0.8419, 0.0499, 0.9289], ["O", 0.9873, 0.4839, 0.6254], ["O", 0.7875, 0.9556, 0.8509], ["O", 0.5926, 0.6713, 0.7194], ["O", 0.8393, 0.1863, 0.6291], ["O", 0.5075, 0.5188, 0.9644], ["O", 0.3441, 0.6551, 0.9636], ["Dy", 0.1008, 0.1197, 0.7249], ["Ge", 0.7798, 0.807, 0.7148], ["Dy", 0.1736, 0.482, 0.7816], ["Dy", 0.0566, 0.4097, 0.7109], ["O", 0.6548, 0.3038, 0.8106], ["O", 0.5991, 0.1694, 0.749], ["O", 0.1533, 0.7823, 0.6855], ["Ge", 0.0525, 0.6436, 0.8792], ["O", 0.2885, 0.1079, 0.9049], ["O", 0.061, 0.2771, 0.7505], ["O", 0.3413, 0.6671, 0.6265], ["Ge", 0.7813, 0.2423, 0.8113], ["O", 0.4732, 0.1375, 0.6982], ["O", 0.7971, 0.2099, 0.8493], ["Dy", 0.6806, 0.7658, 0.8197], ["O", 0.1642, 0.8244, 0.9647], ["O", 0.2243, 0.0567, 0.7544], ["O", 0.9763, 0.2738, 0.908], ["Dy", 0.6415, 0.304, 0.8617], ["O", 0.5078, 0.0115, 0.6294], ["Dy", 0.3883, 0.7107, 0.7205], ["Dy", 0.3375, 0.9917, 0.6622], ["O", 0.5551, 0.4062, 0.7426], ["O", 0.2422, 0.4353, 0.8341], ["O", 0.8575, 0.3483, 0.734], ["O", 0.9153, 0.4971, 0.8594], ["O", 0.6531, 0.3442, 0.9066], ["O", 0.5072, 0.8188, 0.8477], ["Dy", 0.1498, 0.1894, 0.653], ["O", 0.6499, 0.8359, 0.6285], ["O", 0.6592, 0.6815, 0.777], ["O", 0.323, 0.1534, 0.6305], ["O", 0.9896, 0.002, 0.9644], ["O", 0.3123, 0.0228, 0.805], ["Dy", 0.9723, 0.6262, 0.8141], ["O", 0.8411, 0.6712, 0.6292], ["O", 0.3972, 0.3636, 0.7941], ["O", 0.7372, 0.0822, 0.7939], ["Dy", 0.1423, 0.4461, 0.9333], ["O", 0.9972, 0.9951, 0.6295], ["Ge", 0.2687, 0.2314, 0.8836], ["O", 0.9424, 0.9364, 0.906], ["Dy", 0.8098, 0.1341, 0.7498], ["O", 0.1717, 0.3301, 0.9653], ["O", 0.9977, 0.4907, 0.9627], ["O", 0.174, 0.5761, 0.8854], ["Dy", 0.3985, 0.6146, 0.8738], ["O", 0.1592, 0.6026, 0.7413], ["Dy", 0.8223, 0.5033, 0.9371], ["Ge", 0.5403, 0.5555, 0.7531], ["O", 0.8902, 0.7274, 0.7118], ["O", 0.3552, 0.8856, 0.7377], ["Dy", 0.9707, 0.9232, 0.8615], ["O", 0.3247, 0.1465, 0.9636], ["O", 0.8538, 0.7346, 0.8323], ["O", 0.8297, 0.1677, 0.965], ["O", 0.1116, 0.1616, 0.8622], ["Dy", 0.6956, 0.352, 0.7109], ["Dy", 0.3332, 0.8738, 0.8319], ["Dy", 0.6745, 0.0001, 0.6632], ["O", 0.6574, 0.3292, 0.9651], ["Dy", 0.4986, 0.1617, 0.9355], ["O", 0.7688, 0.8507, 0.6786], ["Dy", 0.9694, 0.8164, 0.6631], ["Ge", 0.6513, 0.9997, 0.8634], ["O", 0.05, 0.2255, 0.6902], ["O", 0.0464, 0.7882, 0.779], ["O", 0.2776, 0.5528, 0.686], ["O", 0.3738, 0.5499, 0.7549], ["O", 0.1242, 0.7972, 0.8558], ["O", 0.1642, 0.8252, 0.6295]]}, "definitions": "The barrier for holes is the channel's valence edge less the insulator's, and that for electrons is the insulator's conduction edge less the channel's. By our own rule, the glass's valence edge passes over one filled level for every 20 anions, which in oxides usually puts it 0.2 to 0.7 eV under the highest, and with nitrogen can put it further. Its conduction edge passes over up to as many empty levels that are spread over fewer than ten atoms.", "run_times": ["r²SCAN and HSE06 on the channel's crystal in our DFT code (8 atoms): 8 s on 16 vCPUs (Intel Xeon).", "melt, quench and vibrations of the glass with PET-MAD, 6 runs (106 atoms): 1,355 to 1,672 s each on 4 vCPUs (Intel Xeon).", "r²SCAN relaxation of the glass in our DFT code, 6 runs (106 atoms): 428 to 1,085 s each on 16 vCPUs (Intel Xeon).", "levels of the glass in our DFT code, once with HSE06 and twice with dielectric-dependent PBE0, 6 runs (106 atoms): 385 to 547 s each on 16 vCPUs (Intel Xeon).", "melt and quench of the insulator on the channel with PET-MAD, 10 runs (278 atoms): 793 to 1,710 s each on 16 vCPUs (AMD EPYC, Intel Xeon).", "r²SCAN relaxation of the stack in our DFT code, 10 runs (374 atoms): 296 to 803 s each on 16 vCPUs (Intel Xeon)."]}